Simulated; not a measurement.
{"material": "amorphous SiO₂/largely crystalline HfO₂ with an oxide layer of 50% Tm and 50% Zr", "family": "dipole layers between amorphous silica and largely crystalline hafnia", "design": {"dopant": "Tm", "codopant": "Zr", "share": 50}, "added_cations_1e14_per_cm2": {"Tm": 3.63, "Zr": 3.63}, "method": "Learned potentials made this structure. NEP89 quenched the two films, and PET-MAD relaxed them, and then, with every mass set to 25 u, melted the middle of the stack at 5000 K, held it at 3200 K for 4.5 ps, cooled it to 1400 K in 9 ps and then to 100 K, and relaxed it. r²SCAN in our DFT code at 500 eV (PAW, Γ point, dipole correction) then relaxed it for up to 12 steps, towards 0.12 eV/Å. Atoms tagged 0 stayed where the potentials put them, and those tagged 2 moved as one body. The undoped stacks' and crystalline oxides' values were calculated beforehand in our DFT code, with the same PAW files. A threshold shift is the vacuum step of a blank, which is the same stack with a layer of HfO₂, less this stack's. The learned potential is poor for open 4f shells, so it melted Lu in place of Tm, and only the DFT relaxation tells the two apart. There Tm is trivalent, with its 4f electrons held in the core, so their levels are left out of the gap.", "check_against_measurements": "This method missed its check: for six elements, differences between mean shifts were 0.32 V off, where 0.25 was allowed and predicting no change gives 0.44. That supports a large change's direction, and not its size. The other quantities are unchecked. No measured shift was compared for Tm. No measured shift was compared for Zr.", "limits": "There is no silicon channel, gate metal or fixed charge, and the layer was put at the interface by hand. The potentials have no explicit long-range electrostatics. PET-MAD's energies favour large dipoles more than r²SCAN's do, so it probably exaggerates differences between layers. The slab's free faces can set its gap. The melt's height is fixed by an assumed volume for each oxide, which the added thickness mostly repeats.", "note": "This is one small glass. Its step scatters from glass to glass by 0.6 to 1.2 V, depending on the layer, so only the mean of many is a prediction. A state's shares are as our DFT code divides it among the atoms, and another division would give other shares.", "caution": "Some of these results are doubtful; see the notes after them.", "zero_of_the_shifts": "The blank only adds HfO₂ to HfO₂, which should shift nothing, yet its vacuum step lies 0.26 ± 0.05 V from that of the stack with no layer, for an unknown cause. So the zero of these shifts is unsure by about that much, and those from the blank were mostly more negative than the measured ones. This layer's mean shift is negative from the blank and positive from the stack with no layer, so the calculation doesn't show which way it moves a threshold.", "threshold_shift_of_all_cells_V": {"mean": -0.135, "standard_error": 0.071, "cells": 128, "mean_from_the_stack_with_no_layer": 0.13}, "r2SCAN": {"vacuum_step_hafnia_less_silica_eV": -1.133, "slab_gap_eV": 4.176, "highest_filled_state_shares": {"O": 0.94, "Si": 0.0, "Hf": 0.05, "Zr": 0.0, "Tm": 0.0}, "lowest_empty_state_shares": {"O": 0.37, "Si": 0.01, "Hf": 0.24, "Zr": 0.38, "Tm": 0.0}, "threshold_shift_V": -0.218, "largest_force_left_eV_per_angstrom": 0.09, "dopants": {"Tm": {"effective_coordination_number": 5.39, "oxygen_bond_angstrom": 2.187, "share_of_its_oxygens_on_Si": 0.4, "share_of_its_oxygens_on_Hf": 0.45}, "Zr": {"effective_coordination_number": 5.65, "oxygen_bond_angstrom": 2.111, "share_of_its_oxygens_on_Si": 0.31, "share_of_its_oxygens_on_Hf": 0.38}}, "Si_O_Si_bridges": 42, "oxygens_on_one_Si": 12, "O_O_bonds": 0}, "structure_from_the_learned_potentials": {"cell_angstrom": [10.5, 10.5, 29.0], "elements": "O O O O Si O O Si O Si O Si O O O O O Si Si O O Si Si Si O Si O O O Si O O O Si Si O O O Si O Si O O Si O Si O O Si O O O O O Si O O O O O O Si O Si Si O O O Si O O Si O O Hf O O O O O Hf O Hf Hf O O O Hf Hf O Hf Hf O O Hf Hf O O O O O O O O O Hf O O Hf Hf O O O O O O O Hf O O O Hf Hf Hf O Hf Hf O O O Hf O O O Hf O O O Hf O Hf O Hf O O Zr Tm O O O O O Zr O O Zr O O O O O Tm Tm Tm O Zr", "tags": "1110101011001110101010100111111101010000011100000000000110011100111100011122121222121121222221111111221212212122121121211121112222122112211121221111111111111111111111", "positions_angstrom": [[2.903, 5.3, 11.605], [8.041, 8.426, 9.678], [9.763, 2.224, 11.967], [5.884, 2.443, 5.54], [0.066, 0.925, 11.34], [0.564, 1.267, 5.455], [7.279, 2.327, 12.434], [8.22, 1.629, 8.34], [8.866, 5.988, 9.315], [4.142, 5.404, 10.462], [4.979, 0.571, 7.306], [3.121, 4.092, 7.723], [3.598, 10.37, 11.574], [0.242, 8.827, 9.716], [1.423, 7.243, 12.516], [8.508, 2.124, 5.301], [9.598, 7.646, 15.411], [9.2, 8.319, 5.917], [1.56, 8.204, 9.045], [8.0, 7.351, 5.311], [5.508, 0.854, 9.913], [5.835, 0.018, 8.559], [9.037, 8.957, 16.156], [1.862, 1.843, 8.817], [3.276, 1.653, 5.671], [4.335, 7.987, 9.017], [8.295, 2.161, 9.878], [3.486, 4.831, 9.114], [0.269, 5.19, 11.196], [1.533, 6.211, 11.331], [8.359, 4.483, 11.359], [1.69, 6.764, 9.797], [7.012, 6.582, 7.588], [9.279, 5.74, 10.868], [3.934, 6.487, 6.21], [3.014, 8.874, 9.325], [9.583, 1.3, 7.537], [5.411, 6.386, 5.516], [4.66, 1.943, 6.49], [0.157, 7.94, 5.268], [6.974, 6.236, 5.987], [9.444, 10.172, 11.292], [3.164, 1.916, 9.767], [8.375, 2.846, 11.357], [1.915, 0.639, 7.726], [9.534, 1.0, 5.934], [1.792, 3.168, 7.855], [2.84, 7.321, 5.351], [8.152, 7.243, 8.549], [7.395, 0.229, 8.152], [2.162, 9.77, 5.465], [4.149, 7.168, 7.652], [7.429, 4.682, 5.669], [3.195, 5.057, 6.435], [1.643, 8.293, 5.848], [4.336, 2.161, 12.121], [4.644, 6.92, 10.195], [9.048, 9.944, 5.666], [7.467, 2.858, 7.582], [9.298, 7.292, 11.508], [5.214, 4.622, 11.352], [7.22, 2.558, 14.056], [4.41, 3.12, 7.579], [1.981, 0.748, 6.08], [4.172, 1.137, 10.807], [0.681, 1.418, 9.906], [5.584, 8.958, 8.792], [1.023, 0.646, 12.606], [7.337, 3.072, 5.974], [9.196, 7.953, 7.52], [1.437, 8.235, 7.445], [9.377, 8.694, 10.597], [0.486, 0.62, 19.759], [4.131, 2.931, 16.382], [2.199, 0.596, 23.304], [0.447, 6.994, 23.728], [9.021, 0.942, 18.097], [2.203, 9.843, 21.72], [7.342, 0.771, 19.981], [5.7, 9.85, 21.716], [9.198, 0.597, 23.302], [5.7, 7.323, 21.917], [2.242, 10.191, 19.666], [5.699, 0.6, 23.301], [0.327, 8.64, 20.06], [0.764, 5.201, 15.285], [5.699, 2.073, 21.911], [5.996, 10.361, 16.105], [7.451, 8.437, 22.2], [7.45, 4.554, 23.673], [5.699, 5.849, 23.305], [0.451, 3.182, 22.202], [3.951, 4.554, 23.677], [7.5, 3.474, 20.11], [3.851, 7.404, 18.376], [7.486, 2.156, 18.58], [9.576, 8.83, 17.769], [2.256, 3.557, 17.99], [2.136, 8.799, 18.188], [3.901, 3.471, 20.007], [0.45, 4.552, 23.673], [9.2, 7.318, 21.907], [2.414, 0.908, 17.88], [7.453, 6.997, 23.727], [5.846, 3.538, 18.135], [7.45, 3.186, 22.199], [2.2, 7.315, 21.914], [5.885, 0.97, 17.832], [3.948, 8.435, 22.204], [9.19, 4.913, 19.574], [7.45, 9.804, 23.675], [0.448, 9.802, 23.671], [7.486, 5.954, 19.576], [2.2, 2.065, 21.912], [4.041, 8.664, 20.046], [9.783, 5.868, 17.727], [3.948, 6.995, 23.732], [5.789, 5.008, 19.612], [9.201, 2.068, 21.912], [2.608, 2.944, 13.923], [3.992, 6.025, 19.889], [2.169, 4.839, 19.627], [3.949, 3.186, 22.202], [2.77, 9.854, 16.358], [9.044, 3.492, 17.999], [3.966, 2.294, 18.35], [2.199, 5.846, 23.305], [5.699, 4.601, 21.718], [3.949, 1.745, 23.728], [3.951, 9.804, 23.677], [0.479, 7.385, 18.439], [7.448, 1.747, 23.726], [9.197, 9.846, 21.717], [5.156, 6.036, 17.606], [5.72, 9.982, 19.581], [9.2, 4.595, 21.716], [0.45, 1.744, 23.731], [7.398, 8.802, 19.958], [9.131, 9.988, 19.56], [0.467, 3.485, 19.992], [9.199, 5.848, 23.299], [4.784, 9.171, 17.577], [0.45, 8.432, 22.199], [2.202, 4.594, 21.721], [9.556, 10.295, 15.43], [5.506, 4.565, 16.214], [0.414, 2.136, 18.244], [1.76, 0.512, 15.168], [5.977, 3.65, 14.21], [0.411, 2.817, 16.104], [4.053, 0.752, 19.78], [3.875, 5.061, 14.895], [2.284, 3.811, 15.702], [2.183, 6.267, 18.071], [0.439, 6.03, 19.96], [9.408, 4.502, 16.174], [2.268, 8.121, 15.695], [8.695, 2.996, 14.621], [7.404, 9.036, 16.233], [4.298, 10.255, 15.06], [7.458, 4.882, 16.089], [0.908, 7.169, 14.525], [10.394, 1.374, 14.491], [3.051, 0.758, 13.4], [6.761, 1.254, 14.905], [4.275, 3.976, 13.054]]}, "structure_after_r2SCAN": {"cell_angstrom": [10.5, 10.5, 29.0], "elements": "O O O O Si O O Si O Si O Si O O O O O Si Si O O Si Si Si O Si O O O Si O O O Si Si O O O Si O Si O O Si O Si O O Si O O O O O Si O O O O O O Si O Si Si O O O Si O O Si O O Hf O O O O O Hf O Hf Hf O O O Hf Hf O Hf Hf O O Hf Hf O O O O O O O O O Hf O O Hf Hf O O O O O O O Hf O O O Hf Hf Hf O Hf Hf O O O Hf O O O Hf O O O Hf O Hf O Hf O O Zr Tm O O O O O Zr O O Zr O O O O O Tm Tm Tm O Zr", "tags": "1110101011001110101010100111111101010000011100000000000110011100111100011122121222121121222221111111221212212122121121211121112222122112211121221111111111111111111111", "positions_angstrom": [[2.9, 5.316, 11.529], [8.009, 8.412, 9.677], [9.733, 2.216, 11.952], [5.884, 2.443, 5.54], [0.01, 0.922, 11.254], [0.564, 1.267, 5.455], [7.216, 2.332, 12.33], [8.22, 1.629, 8.34], [8.886, 5.999, 9.316], [4.168, 5.427, 10.413], [4.979, 0.571, 7.306], [3.121, 4.092, 7.723], [3.647, 10.368, 11.509], [0.226, 8.797, 9.729], [1.479, 7.367, 12.309], [8.508, 2.124, 5.301], [9.565, 7.754, 15.194], [9.2, 8.319, 5.917], [1.538, 8.185, 9.033], [8.0, 7.351, 5.311], [5.544, 0.894, 9.89], [5.835, 0.018, 8.559], [8.922, 9.048, 15.905], [1.862, 1.843, 8.817], [3.276, 1.653, 5.671], [4.311, 8.003, 9.01], [8.322, 2.183, 9.857], [3.5, 4.845, 9.086], [0.267, 5.217, 11.207], [1.544, 6.226, 11.229], [8.364, 4.5, 11.369], [1.658, 6.694, 9.669], [7.012, 6.582, 7.588], [9.274, 5.759, 10.875], [3.934, 6.487, 6.21], [2.98, 8.861, 9.34], [9.583, 1.3, 7.537], [5.411, 6.386, 5.516], [4.66, 1.943, 6.49], [0.157, 7.94, 5.268], [6.974, 6.236, 5.987], [9.374, 10.194, 11.217], [3.162, 1.912, 9.752], [8.355, 2.868, 11.326], [1.915, 0.639, 7.726], [9.534, 1.0, 5.934], [1.792, 3.168, 7.855], [2.84, 7.321, 5.351], [8.152, 7.243, 8.549], [7.395, 0.229, 8.152], [2.162, 9.77, 5.465], [4.149, 7.168, 7.652], [7.429, 4.682, 5.669], [3.195, 5.057, 6.435], [1.643, 8.293, 5.848], [4.334, 2.18, 12.06], [4.641, 6.949, 10.19], [9.048, 9.944, 5.666], [7.467, 2.858, 7.582], [9.262, 7.302, 11.526], [5.227, 4.63, 11.286], [7.122, 2.631, 13.935], [4.41, 3.12, 7.579], [1.981, 0.748, 6.08], [4.203, 1.152, 10.768], [0.638, 1.458, 9.853], [5.561, 8.971, 8.796], [0.994, 0.607, 12.469], [7.337, 3.072, 5.974], [9.196, 7.953, 7.52], [1.437, 8.235, 7.445], [9.345, 8.69, 10.589], [0.376, 0.739, 19.509], [4.02, 3.049, 16.143], [2.074, 0.728, 23.042], [0.322, 7.127, 23.467], [8.908, 1.064, 17.848], [2.078, 9.975, 21.458], [7.227, 0.906, 19.732], [5.575, 9.982, 21.455], [9.073, 0.73, 23.04], [5.575, 7.455, 21.656], [2.14, 10.33, 19.424], [5.574, 0.732, 23.039], [0.176, 8.758, 19.807], [0.661, 5.322, 15.053], [5.574, 2.205, 21.649], [5.903, 10.407, 15.916], [7.326, 8.569, 21.938], [7.325, 4.687, 23.412], [5.574, 5.982, 23.043], [0.326, 3.315, 21.94], [3.826, 4.686, 23.415], [7.38, 3.6, 19.846], [3.715, 7.511, 18.134], [7.37, 2.271, 18.321], [9.456, 8.961, 17.512], [2.144, 3.682, 17.745], [2.001, 8.92, 17.97], [3.797, 3.607, 19.746], [0.325, 4.685, 23.412], [9.075, 7.45, 21.646], [2.32, 1.03, 17.644], [7.328, 7.129, 23.465], [5.745, 3.669, 17.868], [7.325, 3.319, 21.938], [2.075, 7.448, 21.652], [5.771, 1.081, 17.596], [3.823, 8.567, 21.942], [9.055, 5.038, 19.317], [7.325, 9.937, 23.413], [0.323, 9.934, 23.409], [7.354, 6.08, 19.324], [2.075, 2.198, 21.651], [3.91, 8.797, 19.797], [9.65, 5.997, 17.492], [3.822, 7.128, 23.47], [5.664, 5.133, 19.363], [9.076, 2.201, 21.651], [2.487, 2.992, 13.755], [3.86, 6.159, 19.649], [2.037, 4.969, 19.379], [3.824, 3.318, 21.94], [2.692, 9.925, 16.182], [8.92, 3.618, 17.73], [3.865, 2.418, 18.101], [2.074, 5.978, 23.044], [5.574, 4.733, 21.457], [3.824, 1.878, 23.466], [3.826, 9.936, 23.416], [0.344, 7.506, 18.199], [7.324, 1.879, 23.464], [9.072, 9.978, 21.455], [5.034, 6.165, 17.379], [5.604, 10.109, 19.339], [9.076, 4.728, 21.454], [0.324, 1.876, 23.47], [7.277, 8.932, 19.696], [9.015, 10.115, 19.304], [0.342, 3.614, 19.734], [9.074, 5.981, 23.038], [4.681, 9.281, 17.368], [0.326, 8.564, 21.938], [2.077, 4.727, 21.459], [9.385, 10.395, 15.162], [5.417, 4.715, 15.99], [0.299, 2.258, 18.004], [1.621, 0.502, 14.996], [5.893, 3.721, 14.062], [0.332, 2.925, 15.868], [3.95, 0.892, 19.544], [3.767, 5.165, 14.682], [2.16, 3.925, 15.515], [2.046, 6.382, 17.831], [0.307, 6.156, 19.718], [9.286, 4.654, 15.93], [2.32, 8.139, 15.544], [8.588, 3.106, 14.465], [7.289, 9.053, 15.965], [4.213, 10.341, 14.885], [7.356, 5.086, 15.828], [0.901, 7.291, 14.326], [10.314, 1.476, 14.284], [2.994, 0.801, 13.285], [6.674, 1.346, 14.798], [4.177, 4.014, 12.936]]}, "notes_on_the_results": {"known_limit": "Where our DFT code holds a lanthanide's 4f shell in the core, it uses pslibrary's PAW files with an added f projector. That projector was set by agreement with VASP, so a repeat in VASP isn't wholly independent. "}, "run_times": ["melt and quench of 2 cells with the learned potential PET-MAD, 64 runs (166 atoms): 2,627 to 6,850 s each on 4 vCPUs (AMD EPYC, Intel Xeon).", "r²SCAN relaxation in our DFT code, 128 runs (166 atoms): 137 to 1,995 s each on 16 vCPUs (AMD EPYC, Intel Xeon).", "HSE06 single point in our DFT code, 4 runs (166 atoms): 693 to 1,357 s each on 16 vCPUs (AMD EPYC, Intel Xeon)."]}